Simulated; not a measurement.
{"formula": "LiH2F3", "space_group": "Pnma", "property": "electric field gradients and quadrupole couplings", "method": {"name": "r²SCAN+rVV10", "program": "dft", "known_error": "In our tests on 74 crystals, 83 quadrupole couplings of various elements lay typically 10% from the measured ones, and within 25% four times in five, though small ones can be far off."}, "notes": ["The gradients are for atoms at rest. Vzz is the tensor's principal value of largest size. A coupling is the size of eQVzz/h, for the isotope's tabulated quadrupole moment Q (Stone, IAEA, INDC(NDS)-0833, 2021). A site's number counts its element's sites in the structure's order.", "Our tests had no ²H.", "The remaining notes are on the crystal's structure and ground state.", "The gap of a halide in r²SCAN+rVV10 is typically 25 to 35% too narrow, by our tests."], "caution": "Some of these results are doubtful; see the notes after them.", "values": {"sites": {"Li": {"Vzz_1e21_V_per_m2": -0.029, "asymmetry": 0.83, "Vzz_axis": "along b", "isotope": "7Li", "quadrupole_coupling_size_MHz": 0.028, "highest_NQR_line_MHz": 0.016}, "H1": {"Vzz_1e21_V_per_m2": 2.0, "asymmetry": 0.02, "isotope": "2H", "quadrupole_coupling_size_MHz": 0.138, "highest_NQR_line_MHz": 0.104}, "H2": {"Vzz_1e21_V_per_m2": 1.87, "asymmetry": 0.05, "isotope": "2H", "quadrupole_coupling_size_MHz": 0.129, "highest_NQR_line_MHz": 0.098}, "F1": {"Vzz_1e21_V_per_m2": 4.96, "asymmetry": 0.96}, "F2": {"Vzz_1e21_V_per_m2": 16.7, "asymmetry": 0.27}, "F3": {"Vzz_1e21_V_per_m2": 16.7, "asymmetry": 0.12}}}, "structure": {"cell": {"a": 7.19, "b": 2.957, "c": 8.978}, "sites": [["Li", "4c", 0.1288, 0.25, 0.2304], ["H", "4c", 0.0925, 0.25, 0.6137], ["H", "4c", 0.3325, 0.25, 0.459], ["F", "4c", 0.2807, 0.25, 0.6019], ["F", "4c", 0.3704, 0.25, 0.3509], ["F", "4c", 0.4549, 0.25, 0.8685]], "relaxed_in": "r²SCAN+rVV10", "starting_structure": "a guess, made by putting other elements into another crystal's structure, and relaxing or resizing it with learned potentials"}, "ground_state": {"method": "r²SCAN+rVV10", "program": "dft", "energy_above_hull_meV_per_atom": 0, "magnetic_order": "none"}, "notes_on_the_results": {"notes": ["Where the asymmetry is near 1, Vzz's sign and axis say little."]}, "run_times": {"this_property": ["r²SCAN+rVV10 single point with electric field gradients (24 atoms, 216 k-points): 4 s on 16 vCPUs (AMD EPYC)."]}}